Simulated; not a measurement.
{"formula": "CsRbTeSe", "space_group": "P3m1", "property": "effective masses", "method": {"name": "r²SCAN+rVV10 without spin–orbit coupling or phonons, as the bare bands' conductivity masses, averaged over each edge's carriers at 300 K", "program": "The DFT code and BoltzTraP2 26.3.1", "known_error": "In our tests against HSE06 with spin–orbit coupling, r²SCAN's mean masses were 8% off for the electrons of 12 semiconductors and 13% off for the holes of nine, which were mostly too light."}, "notes": ["A carrier's mass is the harmonic mean over directions.", "The distance to the next band is the least at one k-point, among the states within 0.1 eV of the edge.", "Spin–orbit coupling on its heavy atoms can change the masses markedly.", "Spin–orbit coupling splits a degenerate valence top, and can make the holes' density-of-states mass lighter.", "The remaining notes are on the crystal's structure and ground state.", "Without spin–orbit coupling, a narrow gap in r²SCAN+rVV10 of a compound of Sb, Te, Hg or Tl can be too wide as well as too narrow.", "With spin–orbit coupling a gap in r²SCAN+rVV10 is usually too narrow, so it needn't be nearer the real one than the gap without."], "structure": {"cell": {"a": 5.71, "c": 6.335}, "sites": [["Cs", "1a", 0, 0, 0], ["Rb", "1b", "1/3", "2/3", 0.4455], ["Te", "1c", "2/3", "1/3", 0.6779], ["Se", "1c", "2/3", "1/3", 0.2662]], "relaxed_in": "r²SCAN+rVV10", "starting_structure": "a calculated one from the Alexandria database"}, "values": {"electron_mass_mₑ": 0.32, "electron_masses_by_direction_mₑ": {"in the ab plane": 1.6, "along c": 0.13}, "electron_density_of_states_mass_mₑ": 0.63, "effective_density_of_conduction_states_at_300_K_per_cm3": 1.3e+19, "conduction_bottom_at": "A", "distance_to_the_next_conduction_band_eV": 2.44, "hole_mass_mₑ": 2.1, "hole_masses_by_direction_mₑ": {"in the ab plane": 12, "along c": 0.81}, "hole_density_of_states_mass_mₑ": 6.0, "effective_density_of_valence_states_at_300_K_per_cm3": 3.7e+20, "valence_top_at": "Γ", "distance_to_the_next_valence_band_eV": 0.0}, "ground_state": {"method": "r²SCAN+rVV10", "program": "dft", "energy_above_hull_meV_per_atom": 37, "magnetic_order": "none"}, "notes_on_the_results": {"notes": ["Two bands meet at the valence top, to within 5 meV."]}, "run_times": {"this_property": ["r²SCAN+rVV10 single point with band energies, 2 runs (4 atoms, 144 k-points): 11 s (bands at 55 k-points) and 17 s (bands at 152 k-points) on 4 vCPUs (Intel Xeon).", "r²SCAN+rVV10 single point with band energies, 4 runs (4 atoms, 144 k-points): from 11 s (bands at 250 k-points) to 21 s (bands at 320 k-points) on 16 vCPUs (Intel Xeon), summing to 63 s.", "BoltzTraP2, band interpolation and Boltzmann transport (4 atoms, 3 bands, 697 irreducible k-points): 41 s on 4 vCPUs (AMD EPYC).", "Together these used 21 vCPU-minutes."]}}